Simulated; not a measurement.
{"formula": "YF3", "space_group": "P-3c1", "property": "point defect", "of": {"defect": "interstitial F"}, "method": {"name": "HSE06 supercell at one k-point, with the atoms held where r²SCAN left them after a search in PBEsol, and corrected for its size", "program": "VASP 6.6.1, with our DFT code for the band gap and the permittivities, and pydefect 0.10.1 for the correction", "known_error": "This sort of defect wasn't checked systematically, but donors' levels deeper than 0.1 eV were 0.3 eV from measured ones on average, and anion vacancies' 0.5 eV."}, "notes": ["Charges from +1 to −1 were calculated, in a supercell of 72 atoms whose images lie 9.7 Å apart. There, at one mean-value k-point, away from Γ, VASP relaxed twelve defect structures with PBEsol, and then, with r²SCAN, the best at each charge that the defect held. A relaxation stops, often at its first step in the second functional, once it is predicted to gain under 4 meV more in the first or 8 meV in the second, and that gain is counted. One that runs out of steps may have up to 50 meV left. The size correction (after Kumagai and Oba) uses a static permittivity of 12.5 to 14.4 by axis.", "Each charge's spin was chosen at a k-point that splits degenerate levels, and in PBEsol unless another came close there, so a higher one may be the true one. Only its likeliest places were calculated, so a lower one may have been missed. Only the nearest neighbours are listed, so longer bonds may be left out.", "The remaining notes are on the crystal's structure and ground state.", "A real form can lie above another if it is made at high pressure or temperature. DFT can also misrank two forms, as r²SCAN puts rutile above anatase, and hcp Co above bcc.", "The gap of a halide in r²SCAN is typically 25 to 35% too narrow, by our tests."], "caution": "Some of these results are doubtful; see the notes after them.", "values": {"host_band_gap_eV": 10.02, "stable_charges": [1, 0, -1], "transition_levels": [{"charges": "+1/0", "above_valence_band_eV": 0.32, "below_conduction_band_eV": 9.7}, {"charges": "0/-1", "above_valence_band_eV": 2.28, "below_conduction_band_eV": 7.74}]}, "structure": {"cell": {"a": 6.765, "c": 6.95}, "sites": [["Y", "6f", 0.3458, 0, 0.25], ["F", "2a", 0, 0, 0.25], ["F", "4d", "1/3", "2/3", 0.1822], ["F", "12g", 0.0675, 0.3742, 0.9211]], "relaxed_in": "r²SCAN", "starting_structure": "a calculated one from the Materials Project"}, "ground_state": {"method": "r²SCAN", "program": "our DFT code", "energy_above_hull_meV_per_atom": 27, "magnetic_order": "none"}, "notes_on_the_results": {"notes": ["VASP then ran HSE06 on three of the defect's structures and on the perfect cell, with the atoms held. Those are the states that were stable in r²SCAN or might become so, and the hybrid hasn't tested any other charge. The valence-band top is the perfect cell's highest level, moved by r²SCAN's step from its k-point to the true top, and the gap of 10.0 eV is HSE06's by our DFT code.", "As the Fermi level rises through the gap, the defect's charge goes from +1 to 0, then −1. (+1/0) lies 0.32 eV above the valence-band top and 9.70 eV below the conduction-band bottom. (0/−1) lies 2.28 eV above the valence-band top and 7.74 eV below the conduction-band bottom.", "Counting from the valence-band top, the study from r²SCAN's energies, in the same gap, has (+1/0) at 0.82 eV; (0/−1) at 2.35 eV.", "At a charge of −1, it has 7 F at 2.26 to 2.70 Å and 3 Y at 2.29 to 2.48 Å, and 2 F atoms have moved 0.6 to 0.8 Å away from it. At a charge of 0, with one unpaired electron and 94% of the atoms' spin on two F, it has 1 F at 1.87 Å, and one F atom has moved 0.9 Å away from it. At a charge of +1, it has 2 F at 1.72 to 1.99 Å, and one F atom has moved 1.0 Å away from it.", "At a charge of +1, HSE06 leaves a force of 1.2 eV/Å, net of any in the perfect cell, on an atom, so that state might gain up to some tenths of an eV by relaxing.", "At a charge of −1 at least one starting structure didn't settle, or rearranged the whole cell, and is left out.", "In the study in r²SCAN, the last hole at a charge of +1 is bound hardly more deeply, if at all, than one that traps itself in the perfect crystal, which gains 1.73 eV with its self-interaction avoided. So it may belong or pass to the host, and that charge may not be stable. HSE06 often makes so wide a gap too narrow, by a few tenths of an eV or, in the widest, by over 2 eV, so levels may lie further from one edge or both than is given, and one just inside the true gap may be missed.", "The remaining notes are on the crystal's structure and ground state.", "The crystal lies 27 meV per atom above another structure of this formula, a measured one (COD 4124705) in space group Pnma."]}, "run_times": {"this_property": ["Our DFT code, r²SCAN single point (24 atoms, 48 k-points): 8 s on 4 vCPUs (Intel Xeon 6975P-C).", "Our DFT code, HSE06 single point (24 atoms, 18 k-points): 24 s on 16 vCPUs (AMD EPYC).", "Our DFT code, r²SCAN single point with band energies (24 atoms, 5×5×5 k-mesh, bands at 4 k-points): 8 s on 4 vCPUs (AMD EPYC 9R45).", "Our DFT code, r²SCAN DFPT Γ-point phonons, permittivity and Born charges with their ground state (24 atoms, 48 k-points, further k-points of its own for the field's response): 49 s on 16 vCPUs (AMD EPYC).", "pydefect, finite-size charge corrections, 14 runs: 2 to 4 s each on 4 vCPUs (AMD EPYC), summing to 41 s.", "Its runs, timed or not, include those on the perfect crystal, and the semilocal search for the defect's structures."]}}